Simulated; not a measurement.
{"material": "HfSSe on WTe₂", "family": "stacked monolayers of transition-metal dichalcogenides", "design": {"first": "WTe2", "second": "HfSSe"}, "what": "The band offsets of one monolayer on another. The barrier for an electron is the second sheet's conduction edge less the first's, and for a hole the first's valence edge less the second's. Where a sheet's two faces are of different elements, the one named last faces the other sheet. A polar sheet's free structure may be given either way up. No sheet's stability was tested. Structures are Cartesian, in Å.", "method": "Each free sheet is relaxed in r²SCAN+rVV10 within its structure type, after a rough relaxation in PBEsol. Its band edges against the vacuum are HSE06's, with r²SCAN's shift by spin–orbit coupling. A slightly strained common cell, relaxed in r²SCAN+rVV10, adds the dipole that joining makes. It stands for a twisted or incommensurate stack, on which the spacing and binding depend. The sheets' mixing of states and screening of each other are left out, as are excitons, and an alloy is one ordered cell. All is in VASP, without spin polarisation.", "check_against_measurements": {"summary": "Five measured barriers for electrons, all between dichalcogenides of Mo, W or Pt, were missed by 0.07 eV on average, and the difference between two that share a sheet by 0.13 eV, against 0.29 for predicting no change. Three are differences of excitons' energies that neglect their binding, so are probably too small (Baranowski 2017, Catanzaro 2023, Zhao 2024), one is converted from a valence offset (Li 2021, with Goryca 2019's gaps), and the only one from tunnelling spectra was missed by 0.26 eV (Zhang 2025). No polar sheet, no sheet of Zr, Hf or Pd, and no gap or binding energy was checked.", "properties": {"barrier for electrons": {"bar": "missed, with only five measured junctions and four independent changes, where it asks for six of each (their error in a change was 0.13 eV, against 0.29 for predicting none)", "least_change_taken_as_resolved": "0.3 eV"}}, "failed": {"barrier for holes": "an error in a change of 1.12 eV, against a bar of 0.35 and 1.07 for predicting no change, mostly through three doubtful measurements among nine"}}, "warnings": ["This is the prismatic form of WTe₂. The monolayer that is grown has the distorted 1T′ structure instead, with a far smaller gap (Tang et al., arXiv:1703.03151)."], "caution": "Some of these results are doubtful; see the notes after them.", "first": {"name": "WTe2", "formula": "WTe2", "structure_type": "trigonal prisms, like MoS₂", "edges_against_the_facing_vacuum_eV": {"r2SCAN": {"valence": -4.834, "conduction": -3.668}, "HSE06": {"valence": -4.999, "conduction": -3.532}, "HSE06_with_spin_orbit_shift": {"valence": -4.718, "conduction": -3.578}}, "edges_in_this_cell's_zone": ["K", "K"], "gap_eV": 1.139, "least_direct_gap_eV": 1.139, "vacuum_rise_from_far_to_facing_side_eV": -0.0, "before_relaxing": {"symbols": ["Te", "W", "Te"], "cell": [[3.6025, 0.0, 0.0], [-1.80125, 3.119857, 0.0], [0.0, 0.0, 17.598054]], "positions": [[-0.0, 2.079904, 7.0], [0.0, 0.0, 8.799027], [-0.0, 2.079904, 10.598054]]}, "relaxed": {"symbols": ["Te", "W", "Te"], "cell": [[3.541878, 0.0, 0.0], [-1.770939, 3.067357, 0.0], [0.0, 0.0, 17.598324]], "positions": [[-0.0, 2.044904, 7.0], [-0.0, 0.0, 8.799162], [-0.0, 2.044904, 10.598324]]}}, "second": {"name": "HfSSe", "formula": "HfSeS", "structure_type": "octahedra, like CdI₂", "edges_against_the_facing_vacuum_eV": {"r2SCAN": {"valence": -6.143, "conduction": -4.984}, "HSE06": {"valence": -6.394, "conduction": -4.838}, "HSE06_with_spin_orbit_shift": {"valence": -6.246, "conduction": -4.835}}, "edges_in_this_cell's_zone": ["Γ", "M"], "gap_eV": 1.411, "least_direct_gap_eV": 2.289, "vacuum_rise_from_far_to_facing_side_eV": 0.069, "before_relaxing": {"symbols": ["S", "Hf", "Se"], "cell": [[3.6465, 0.0, 0.0], [-1.82325, 3.157962, 0.0], [0.0, 0.0, 17.129279]], "positions": [[-0.0, 2.105308, 7.0], [0.0, 0.0, 8.438812], [1.82325, 1.052654, 10.129279]]}, "relaxed": {"symbols": ["S", "Hf", "Se"], "cell": [[3.689182, 0.0, 0.0], [-1.844591, 3.194925, 0.0], [0.0, 0.0, 16.992775]], "positions": [[-0.0, 2.12995, 7.0], [-0.0, 0.0, 8.385896], [1.844591, 1.064975, 9.992775]]}}, "alignment": "type II or III, which this method doesn't settle. In the free sheets the conduction edge of HfSSe is 0.12 eV below the valence edge of WTe₂, and with the dipole it is 0.04 eV above", "barriers_from_first_into_second_eV": {"electron": -1.1, "hole": 1.372}, "stack": {"principal_strains": [[0.0004, 0.0004], [-0.0004, -0.0004]], "spacing_A": 3.665, "rigid_binding_meV_per_A2": 15.81, "rise_of_second_sheet_by_the_dipole_eV": 0.156, "before_relaxing": {"symbols": ["Te", "W", "Te", "Te", "W", "Te", "Te", "W", "Te", "Te", "W", "Te", "Te", "W", "Te", "Te", "W", "Te", "Te", "W", "Te", "Te", "W", "Te", "Te", "W", "Te", "Te", "W", "Te", "Te", "W", "Te", "Te", "W", "Te", "Te", "W", "Te", "S", "Hf", "Se", "S", "Hf", "Se", "S", "Hf", "Se", "S", "Hf", "Se", "S", "Hf", "Se", "S", "Hf", "Se", "S", "Hf", "Se", "S", "Hf", "Se", "S", "Hf", "Se", "S", "Hf", "Se", "S", "Hf", "Se", "S", "Hf", "Se"], "cell": [[12.775063, 0.0, 0.0], [6.387531, 11.063529, 0.0], [0.0, 0.0, 24.020099]], "positions": [[11.301017, 8.794088, 7.0], [9.826971, 10.212488, 8.799162], [11.301017, 8.794088, 10.598324], [14.740457, 7.943047, 7.0], [13.266411, 9.361448, 8.799162], [14.740457, 7.943047, 10.598324], [5.404834, 7.092006, 7.0], [16.705852, 8.510407, 8.799162], [5.404834, 7.092006, 10.598324], [8.844274, 6.240966, 7.0], [7.370228, 7.659366, 8.799162], [8.844274, 6.240966, 10.598324], [12.283714, 5.389925, 7.0], [10.809669, 6.808326, 8.799162], [12.283714, 5.389925, 10.598324], [2.948091, 4.538884, 7.0], [14.249109, 5.957285, 8.799162], [2.948091, 4.538884, 10.598324], [6.387531, 3.687844, 7.0], [4.913486, 5.106244, 8.799162], [6.387531, 3.687844, 10.598324], [9.826971, 2.836803, 7.0], [8.352926, 4.255204, 8.799162], [9.826971, 2.836803, 10.598324], [13.266411, 1.985762, 7.0], [11.792366, 3.404163, 8.799162], [13.266411, 1.985762, 10.598324], [3.930788, 1.134721, 7.0], [2.456743, 2.553122, 8.799162], [3.930788, 1.134721, 10.598324], [7.370228, 0.283681, 7.0], [5.896183, 1.702081, 8.799162], [7.370228, 0.283681, 10.598324], [17.1972, 10.496169, 7.0], [9.335623, 0.851041, 8.799162], [17.1972, 10.496169, 10.598324], [7.861576, 9.645128, 7.0], [0.0, 0.0, 8.799162], [7.861576, 9.645128, 10.598324], [4.568354, 7.545686, 17.020099], [16.278829, 9.389608, 15.634203], [15.21424, 7.545686, 14.027324], [10.955886, 7.545686, 17.020099], [9.891297, 9.389608, 15.634203], [8.826708, 7.545686, 14.027324], [14.149652, 5.701765, 17.020099], [13.085063, 7.545686, 15.634203], [12.020474, 5.701765, 14.027324], [7.76212, 5.701765, 17.020099], [6.697531, 7.545686, 15.634203], [5.632943, 5.701765, 14.027324], [10.955886, 3.857843, 17.020099], [9.891297, 5.701765, 15.634203], [8.826709, 3.857843, 14.027324], [1.374589, 2.013922, 17.020099], [13.085063, 3.857843, 15.634203], [12.020475, 2.013922, 14.027324], [4.568354, 3.857843, 17.020099], [3.503766, 5.701765, 15.634203], [2.439177, 3.857843, 14.027324], [7.76212, 2.013922, 17.020099], [6.697531, 3.857843, 15.634203], [5.632943, 2.013922, 14.027324], [10.955886, 0.17, 17.020099], [9.891297, 2.013922, 15.634203], [8.826709, 0.17, 14.027324], [4.568354, 0.17, 17.020099], [3.503766, 2.013922, 15.634203], [2.439177, 0.17, 14.027324], [14.149651, 9.389608, 17.020099], [6.697532, 0.17, 15.634203], [12.020474, 9.389608, 14.027324], [7.76212, 9.389608, 17.020099], [0.31, 0.17, 15.634203], [5.632943, 9.389608, 14.027324]]}, "relaxed": {"symbols": ["Te", "W", "Te", "Te", "W", "Te", "Te", "W", "Te", "Te", "W", "Te", "Te", "W", "Te", "Te", "W", "Te", "Te", "W", "Te", "Te", "W", "Te", "Te", "W", "Te", "Te", "W", "Te", "Te", "W", "Te", "Te", "W", "Te", "Te", "W", "Te", "S", "Hf", "Se", "S", "Hf", "Se", "S", "Hf", "Se", "S", "Hf", "Se", "S", "Hf", "Se", "S", "Hf", "Se", "S", "Hf", "Se", "S", "Hf", "Se", "S", "Hf", "Se", "S", "Hf", "Se", "S", "Hf", "Se", "S", "Hf", "Se"], "cell": [[12.775063, 0.0, 0.0], [6.387531, 11.063529, 0.0], [0.0, 0.0, 24.25848]], "positions": [[11.300841, 8.793936, 7.00036], [9.826515, 10.212896, 8.800132], [11.298045, 8.791635, 10.596282], [14.74026, 7.943252, 7.000137], [13.264753, 9.362327, 8.798477], [14.737458, 7.945616, 10.593111], [5.404931, 7.092144, 7.000604], [16.705749, 8.51106, 8.799447], [5.403817, 7.094425, 10.600309], [8.844094, 6.24109, 7.000499], [7.37052, 7.65908, 8.80064], [8.84409, 6.236937, 10.59995], [12.2838, 5.389983, 7.0], [10.809135, 6.807209, 8.798364], [12.28522, 5.387634, 10.591344], [2.948053, 4.538809, 7.000175], [14.249707, 5.957893, 8.797396], [2.951108, 4.542245, 10.595555], [6.38748, 3.687861, 7.000518], [4.914674, 5.106521, 8.799256], [6.388437, 3.688306, 10.602858], [9.826886, 2.836665, 7.000443], [8.352716, 4.25438, 8.799572], [9.828418, 2.834901, 10.600493], [13.266365, 1.985593, 7.000821], [11.792503, 3.402956, 8.798445], [13.269876, 1.986203, 10.599502], [3.930639, 1.134766, 7.000614], [2.45777, 2.553723, 8.799497], [3.931787, 1.135169, 10.601749], [7.370258, 0.283723, 7.000428], [5.896288, 1.702778, 8.799764], [7.367075, 0.28444, 10.601254], [17.1973, 10.496208, 7.000985], [9.334611, 0.850783, 8.79999], [17.195622, 10.497605, 10.601953], [7.861438, 9.645221, 7.001142], [2e-05, -0.000139, 8.801511], [7.86151, 9.644242, 10.603007], [4.569696, 7.54462, 17.258165], [16.278653, 9.389779, 15.871035], [15.216851, 7.543697, 14.269921], [10.955507, 7.546292, 17.25814], [9.890863, 9.389144, 15.870878], [8.826652, 7.548696, 14.263021], [14.149667, 5.701301, 17.257774], [13.084613, 7.545569, 15.871429], [12.019099, 5.703537, 14.270807], [7.762029, 5.702086, 17.257593], [6.697224, 7.5461, 15.87073], [5.633352, 5.699184, 14.261225], [10.955083, 3.858154, 17.258344], [9.891588, 5.701492, 15.871403], [8.824914, 3.859498, 14.261136], [1.373793, 2.012572, 17.258177], [13.085532, 3.857802, 15.871337], [12.017401, 2.014183, 14.263472], [4.569089, 3.857854, 17.257907], [3.503741, 5.702381, 15.871402], [2.43703, 3.854353, 14.266939], [7.762071, 2.013391, 17.257718], [6.697523, 3.858053, 15.872349], [5.633239, 2.01343, 14.260209], [10.955781, 0.169392, 17.25787], [9.891613, 2.01374, 15.871734], [8.829143, 0.169954, 14.260927], [4.568072, 0.170672, 17.257611], [3.503499, 2.013971, 15.871472], [2.438908, 0.169976, 14.259879], [14.150852, 9.390649, 17.25808], [6.697229, 0.169749, 15.871922], [12.023834, 9.39186, 14.266189], [7.762361, 9.390729, 17.25848], [0.310289, 0.169924, 15.870163], [5.634107, 9.38831, 14.260233]]}}, "notes_on_the_results": {"warnings": ["Whatever its alignment is said to be, the junction has next to no gap, by HSE06's or r²SCAN's edges or at the k-points of the strained stack. Electrons can then cross between the sheets, which the stack's coarse k-mesh counts badly, so the dipole, the barriers and the type of alignment are unreliable."]}, "run_times": ["r²SCAN+rVV10 relaxation of a free sheet in VASP, on 9×9 k-points, 2 runs (3 atoms): 290 to 1,118 s each on 16 vCPUs (AMD EPYC, Intel Xeon).", "r²SCAN and HSE06 bands of a free sheet in VASP, on 18×18 k-points (3 atoms): 364 s on 16 vCPUs (AMD EPYC).", "r²SCAN bands of a free sheet with spin–orbit coupling in VASP, on 36×36 k-points (3 atoms): 452 s on 16 vCPUs (AMD EPYC).", "r²SCAN and HSE06 bands of a free sheet in VASP, on 12×12 k-points (3 atoms): 145 s on 16 vCPUs (Intel Xeon).", "r²SCAN bands of a free sheet with spin–orbit coupling in VASP, on 24×24 k-points (3 atoms): 318 s on 16 vCPUs (Intel Xeon).", "r²SCAN+rVV10 search for the stack's spacing in VASP, on 2×2 k-points (75 atoms): 1,187 s on 60 vCPUs (Intel Xeon).", "r²SCAN+rVV10 relaxation of the stack in VASP, on 2×2 k-points (75 atoms): 756 s on 60 vCPUs (Intel Xeon).", "r²SCAN+rVV10 energy and dipole of the stack in VASP, on 2×2 k-points (75 atoms): 608 s on 60 vCPUs (Intel Xeon).", "r²SCAN+rVV10 energy and dipole of the stack's lower sheet in VASP, on 2×2 k-points (39 atoms): 278 s on 60 vCPUs (Intel Xeon).", "r²SCAN+rVV10 energy and dipole of the stack's upper sheet in VASP, on 2×2 k-points (36 atoms): 314 s on 60 vCPUs (Intel Xeon)."]}